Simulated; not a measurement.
{"formula": "La3SbSe2", "space_group": "P-3m1", "property": "Bader charges", "method": {"name": "r²SCAN+rVV10, with Bader's analysis of the density", "program": "our DFT code", "known_error": "In our tests on over 100 crystals, our DFT code's and VASP's mean charges of an element differed by 0.01 e in the median, and by about 0.3 e at most, in perchlorates, where our DFT code's match a calculation with all the electrons."}, "notes": ["A Bader charge is not an oxidation state: in a salt it's usually smaller, and in an alloy it also counts how the atoms share the space.", "Our own script averages the atoms' charges, and gives any maximum of the density on a bond between two like atoms of a non-metal or metalloid to those atoms.", "Electrons between the atoms, as in an electride, count as an atom's unless the density has a maximum there.", "The values leave out spin–orbit coupling."], "structure": {"cell": {"a": 4.418, "c": 10.741}, "sites": [["La", "1a", 0, 0, 0], ["La", "2d", "1/3", "2/3", 0.3215], ["Sb", "1b", 0, 0, 0.5], ["Se", "2d", "1/3", "2/3", 0.841]], "relaxed_in": "r²SCAN+rVV10", "starting_structure": "a calculated one from the Open Quantum Materials Database"}, "values": {"mean_charges_e": {"La": 1.56, "Sb": -1.66, "Se": -1.51}, "mean_basin_volumes_Å3": {"La": 23.9, "Sb": 42.1, "Se": 33.9}}, "ground_state": {"method": "r²SCAN+rVV10", "program": "our DFT code", "energy_above_hull_meV_per_atom": 8, "magnetic_order": "none"}, "run_times": {"this_property": ["Our DFT code, r²SCAN+rVV10 single point with Bader charges (6 atoms, 605 k-points): 27 s on 4 vCPUs (AMD EPYC)."]}}